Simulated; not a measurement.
{"formula": "KPt2Se3", "space_group": "R-3m", "property": "Seebeck coefficient against doping and temperature", "of": {"carriers": "electrons"}, "method": {"name": "Boltzmann equation at a constant relaxation time, on r²SCAN's bands with spin–orbit coupling and without rVV10", "program": "The DFT code and BoltzTraP2 26.3.1", "known_error": "In our tests on 18 doped crystals with gaps under 1 eV in r²SCAN, it missed 76 measured coefficients by 24 μV/K in the median, and nine in ten by under 100."}, "notes": ["BoltzTraP2 interpolated the bands from 150 k-points that symmetry leaves distinct, and misses further points near the edges by about 1 meV.", "Each mass is that of one parabolic band with as many electrons and the same conductivity or Seebeck coefficient. Those are of the electrons alone, and count the undoped crystal's own among them.", "The values without an axis are for grains of all orientations side by side.", "While one sign of carrier conducts, the coefficient depends on how the relaxation time changes with energy, and not on its length. The second set of values has scattering in proportion to the density of states, which in doped crystals missed measurements by more, nearly always falling short, and sometimes had the wrong sign.", "The highest power factor is sought among the dopings of 10¹⁷ to 10²¹ per cm³ that give the coefficient the carriers' own sign, and leave the Fermi level within 0.5 eV of the gap.", "Doping only moves the Fermi level in the static crystal's bands, which is crude at 10²¹ per cm³. Phonon drag and polarons are left out, and whether the crystal can be so doped or so heated isn't calculated.", "The remaining notes are on the crystal's structure and ground state.", "With spin–orbit coupling a gap in r²SCAN+rVV10 is usually too narrow, so it needn't be nearer the real one than the gap without."], "caution": "Some of these results are doubtful; see the notes after them.", "values": {"net_doping_per_cm3": [1e+18, 1e+19, 1e+20, 1e+21], "seebeck_coefficient_microvolt_per_K": {"300 K": [-471, -276, -110, -29], "600 K": [-566, -369, -184, -59], "900 K": [-501, -425, -236, -89]}, "seebeck_coefficient_with_scattering_by_density_of_states_microvolt_per_K": {"300 K": [-416, -224, -69, 0], "600 K": [-506, -309, -127, -8], "900 K": [-508, -360, -170, -23]}, "seebeck_coefficient_by_axis_microvolt_per_K": {"a": {"300 K": [-472, -277, -111, -30], "600 K": [-567, -371, -186, -60], "900 K": [-507, -427, -239, -92]}, "c": {"300 K": [-468, -274, -107, -26], "600 K": [-560, -364, -178, -52], "900 K": [-480, -416, -228, -78]}}, "conductivity_over_relaxation_time_1e18_per_ohm_m_s": {"300 K": [0.073, 0.72, 6.7, 46], "600 K": [0.065, 0.65, 6.2, 43], "900 K": [0.09, 0.58, 5.5, 40]}, "conductivity_over_relaxation_time_by_axis_1e18_per_ohm_m_s": {"a": {"300 K": [0.084, 0.84, 7.9, 55], "600 K": [0.077, 0.76, 7.3, 52], "900 K": [0.11, 0.69, 6.6, 49]}, "c": {"300 K": [0.049, 0.49, 4.5, 27], "600 K": [0.043, 0.43, 4.0, 26], "900 K": [0.058, 0.37, 3.5, 23]}}, "undoped_seebeck_coefficient_microvolt_per_K": {"600 K": -503, "900 K": -387}, "undoped_seebeck_coefficient_with_scattering_by_density_of_states_microvolt_per_K": {"600 K": -754, "900 K": -522}, "undoped_seebeck_coefficient_by_axis_microvolt_per_K": {"a": {"600 K": -538, "900 K": -398}, "c": {"600 K": -391, "900 K": -348}}, "undoped_conductivity_over_relaxation_time_1e18_per_ohm_m_s": {"600 K": 0.0017, "900 K": 0.058}, "undoped_conductivity_over_relaxation_time_by_axis_1e18_per_ohm_m_s": {"a": {"600 K": 0.0019, "900 K": 0.068}, "c": {"600 K": 0.0012, "900 K": 0.038}}, "undoped_carriers_of_each_sign_per_cm3": {"600 K": 2.1e+16, "900 K": 8.2e+17}, "fermi_level_above_the_conduction_band_bottom_eV": {"300 K": [-0.08, -0.01, 0.08, 0.33], "600 K": [-0.21, -0.09, 0.05, 0.32], "900 K": [-0.34, -0.19, 0.0, 0.29]}, "conductivity_mass_in_electron_masses": {"300 K": [0.39, 0.39, 0.42, 0.62], "600 K": [0.43, 0.43, 0.45, 0.65], "900 K": [0.49, 0.49, 0.51, 0.7]}, "seebeck_mass_in_electron_masses": {"300 K": [0.84, 0.84, 0.87, 0.97], "600 K": [0.88, 0.88, 0.9, 1.0], "900 K": [0.92, 0.92, 0.94, 1.0]}, "highest_power_factor_over_relaxation_time_1e10_W_per_m_K2_s": {"300 K": 8.3, "600 K": 22, "900 K": 37}, "doping_at_that_power_factor_per_cm3": {"300 K": 7e+19, "600 K": 2e+20, "900 K": 3e+20}, "seebeck_coefficient_at_that_power_factor_microvolt_per_K": {"300 K": -133, "600 K": -142, "900 K": -148}, "gap_of_these_bands_eV": 0.91}, "structure": {"cell": {"a": 7.38, "c": 18.988}, "sites": [["K", "6c", 0, 0, 0.2008], ["Pt", "3a", 0, 0, 0], ["Pt", "9e", 0.5, 0, 0], ["Se", "18h", 0.1626, 0.8374, 0.6003]], "relaxed_in": "r²SCAN+rVV10", "starting_structure": "a calculated one from the Materials Project"}, "ground_state": {"method": "r²SCAN+rVV10", "program": "dft", "energy_above_hull_meV_per_atom": 0, "magnetic_order": "none"}, "notes_on_the_results": {"notes": ["The undoped crystal's own electrons and holes change the coefficient by 10 μV/K or more up to 10¹⁸ per cm³ at 900 K, and the second set's often at heavier doping and lower temperature too. Those values hang on the gap, and on giving electrons and holes the same relaxation time. r²SCAN usually makes a gap too narrow. HSE06 gives these bands a gap of 1.44 eV.", "The bands have a gap of 0.91 eV, against a gap of 1.05 eV without spin–orbit coupling.", "Within 0.3 eV of their bottom, the conduction bands have minima at the zone-boundary point k = (0, 0.5, 1) (3 valleys). Here k is in the reciprocal axes of the conventional cell. Valleys with a barrier of under 15 meV between them count as one.", "The undoped values hang on the gap, and the coefficient above all on the assumption that electrons and holes have the same relaxation time. At 600 K they hold only for a perfect crystal, since a real one's defects can outnumber so few carriers. At 300 K the gap is too wide for the sums to give them.", "The remaining notes are on the crystal's structure and ground state.", "At its size, the gap in r²SCAN+rVV10 is typically 20 to 40% too narrow, by our tests, and can be under half the real one."]}, "run_times": {"this_property": ["r²SCAN single point, 2 runs (12 atoms): 7 s (3×3×3 k-mesh) and 13 s (5×5×5 k-mesh) on 4 vCPUs (AMD EPYC).", "r²SCAN single point with band energies, 2 runs (12 atoms, 3×3×3 k-mesh): 8 s (bands at 6 k-points) and 18 s (bands at 33 k-points) on 4 vCPUs (AMD EPYC).", "r²SCAN+SOC single point with band energies, 3 runs (12 atoms, 3×3×3 k-mesh): from 21 s (bands at 19 k-points) to 34 s (bands at 92 k-points) on 16 vCPUs, summing to 79 s.", "BoltzTraP2, band interpolation and Boltzmann transport (12 atoms, 13 bands, 150 irreducible k-points): 5 s on 4 vCPUs (AMD EPYC).", "BoltzTraP2, band interpolation and search for valleys (12 atoms, 13 bands, 150 irreducible k-points): 3 s on 4 vCPUs (AMD EPYC).", "Together these used 25 vCPU-minutes."]}}